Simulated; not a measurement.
{"formula": "Sr3Ag2Au4", "space_group": "C2/m", "property": "Mössbauer parameters", "of": {"nucleus": "197Au"}, "method": {"name": "r²SCAN", "program": "dft", "known_error": "Those of linear gold(I) were 11 to 38% too small, and those of square-planar gold(III) up to 1.9 mm/s off, most of all where the measured one is near zero."}, "notes": ["Spin–orbit coupling is left out, which can move the gradients at and beside Au. In our tests it moved some heavy elements' by next to nothing, and Bi's in Bi₂Se₃ by over half.", "The line was fitted to shifts from −1.47 to +2.45 mm/s, so one outside that range may be further off."], "structure": {"cell": {"a": 11.319, "b": 4.752, "c": 9.151, "beta": 111.62}, "sites": [["Sr", "2a", 0, 0, 0], ["Sr", "4i", 0.3504, 0, 0.3175], ["Ag", "4i", 0.3548, 0, 0.6892], ["Au", "4i", 0.0775, 0, 0.4096], ["Au", "4i", 0.2801, 0, 0.9422]], "relaxed_in": "r²SCAN", "starting_structure": "a calculated one from the Alexandria database"}, "values": {"sites": {"Au1": {"isomer_shift_mm_per_s": null, "quadrupole_splitting_mm_per_s": 1.87, "Vzz_1e21_V_per_m2": 17.3, "asymmetry": 0.33, "Vzz_axis": "at 88° to its shortest bond (to Ag)"}, "Au2": {"isomer_shift_mm_per_s": null, "quadrupole_splitting_mm_per_s": 2.88, "Vzz_1e21_V_per_m2": 27.2, "asymmetry": 0.04, "Vzz_axis": "at 82° to its shortest bond (to Ag)"}}}, "ground_state": {"method": "r²SCAN", "program": "dft", "energy_above_hull_meV_per_atom": 8, "magnetic_order": "none"}, "notes_on_the_results": {"notes": ["The parameters are for atoms at rest. Velocities are for the γ ray of 77.3 keV. The splitting has the sign of eQVzz, for the ground level's tabulated quadrupole moment Q of +547 mb (Stone, IAEA, INDC(NDS)-0833, 2021). A site's number counts its element's sites in the structure's order.", "At Au1 the isomer shift comes out as +5.09 mm/s.", "At Au2 the isomer shift comes out as +5.63 mm/s.", "By Löwdin's projections in the DFT code, Au1's d orbitals hold 9.75 electrons, and dxy + dx²−y² − (dxz + dyz)/2 − dz² is −0.02, with z along the axis of Vzz; Au2's d orbitals hold 9.74 electrons, and dxy + dx²−y² − (dxz + dyz)/2 − dz² is −0.02, with z along the axis of Vzz. These counts move charge from anions to cations, so they compare only between sites with like neighbours, and to about 0.03 electron. A positive imbalance makes Vzz more positive, but uneven p orbitals, which aren't counted, often outweigh it.", "The isomer shift is against a source in Pt, from the density at the nucleus by a straight line that is fitted to the measured shifts of 12 sites. It misses those by nearly a fifth of their range, so the shift isn't given as a value."]}, "run_times": {"this_property": ["r²SCAN single point with electric field gradients (9 atoms, 1,728 k-points): 96 s on 16 vCPUs (Intel Xeon).", "r²SCAN single point with electric field gradients on a coarser k-mesh as a check (9 atoms, 810 k-points): 2.1 min on 4 vCPUs (Intel Xeon).", "r²SCAN single point (9 atoms, 480 k-points): 13 s on 16 vCPUs (AMD EPYC).", "Together these used 38 vCPU-minutes."]}}